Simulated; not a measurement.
{"series": "Ions by the loss of X from Ge(NHtBu)X3, in the gas", "what_changes": "the ligand X", "about": "These values are gathered from the members' own records, and the series may have further members that aren't given here. A pair of members is compared in the methods that have both. The methods disagree on it if two put it in opposite orders, each by more than any stated margin, and it's otherwise too close to tell if one is within that margin. Signs are counted likewise. A percentage is null where the mean size is within the margin. Agreement between methods doesn't show that they're right.", "quantities": [{"quantity": "the threshold at 0 K of dissociative attachment, with the electron on what is lost, in eV", "methods_and_checks": ["A threshold is the least energy that an electron has to bring for the parts at rest, with no barrier or resonance calculated, and a negative one means that the step gives out energy. Single points in PySCF, in a triple-zeta basis with diffuse functions (quadruple zeta for CCSD(T)), on ωB97X-D3(BJ) structures, with a shared spin–orbit shift and, unless the value is vertical, zero-point energy. A member may never have been made. Each ion has the lowest form that any start reached. Other isomers weren't searched for, and may lie lower. Thresholds of attachment aren't checked against measurements."], "members": [{"member": "e⁻ + GeH3(NHtBu) → GeH2(NHtBu) + H⁻ (X = H)", "ωB97M-V": 2.61, "PBE0-D3(BJ)": 2.65, "r²SCAN-D4": 2.54, "B2GP-PLYP-D3(BJ)": 2.82, "CCSD(T)": 2.72}, {"member": "e⁻ + GeMe3(NHtBu) → GeMe2(NHtBu) + CH3⁻ (X = Me)", "ωB97M-V": 3.26, "PBE0-D3(BJ)": 3.26, "r²SCAN-D4": 3.11, "B2GP-PLYP-D3(BJ)": 3.3}, {"member": "e⁻ + GeCl3(NHtBu) → GeCl2(NHtBu) + Cl⁻ (X = Cl)", "ωB97M-V": 0.27, "PBE0-D3(BJ)": 0.25, "r²SCAN-D4": 0.14, "B2GP-PLYP-D3(BJ)": 0.32}], "agreement": {"margin": 0.05, "all methods": {"on_each_member's_sign": {"agree": 3, "disagree": 0}, "on_each_pair's_order": {"agree": 3, "disagree": 0}}, "PBE0-D3(BJ) against ωB97M-V": {"on_each_member's_sign": {"agree": 3, "disagree": 0}, "on_each_pair's_order": {"agree": 3, "disagree": 0}, "mean_difference": 0.00667, "mean_absolute_difference_as_percent_of_the_mean_size": 1.0, "mean_absolute_difference_in_changes_between_members_as_percent_of_their_mean_size": 2.0}, "r²SCAN-D4 against ωB97M-V": {"on_each_member's_sign": {"agree": 3, "disagree": 0}, "on_each_pair's_order": {"agree": 3, "disagree": 0}, "mean_difference": -0.117, "mean_absolute_difference_as_percent_of_the_mean_size": 5.7, "mean_absolute_difference_in_changes_between_members_as_percent_of_their_mean_size": 2.7}, "B2GP-PLYP-D3(BJ) against ωB97M-V": {"on_each_member's_sign": {"agree": 3, "disagree": 0}, "on_each_pair's_order": {"agree": 3, "disagree": 0}, "mean_difference": 0.1, "mean_absolute_difference_as_percent_of_the_mean_size": 4.9, "mean_absolute_difference_in_changes_between_members_as_percent_of_their_mean_size": 5.7}}}, {"quantity": "the threshold at 0 K of dissociative ionisation, in eV", "methods_and_checks": ["A threshold is the least energy that an electron has to bring for the parts at rest, with no barrier or resonance calculated, and a negative one means that the step gives out energy. Single points in PySCF, in a triple-zeta basis with diffuse functions (quadruple zeta for CCSD(T)), on ωB97X-D3(BJ) structures, with a shared spin–orbit shift and, unless the value is vertical, zero-point energy. A member may never have been made. Each ion has the lowest form that any start reached. Other isomers weren't searched for, and may lie lower. The check that follows covers only the members that are marked as within it. On 16 measured thresholds of dissociative ionisation (of halomethanes, three hydrides and three carbonyls), ωB97M-V is off by a mean of 0.25 eV (2.1%), which passes the limit of 3% that was set beforehand, as do its trends."], "members": [{"member": "e⁻ + GeH3(NHtBu) → GeH2(NHtBu)⁺ + H + 2 e⁻ (X = H)", "ωB97M-V": 9.75, "PBE0-D3(BJ)": 9.64, "r²SCAN-D4": 9.7, "B2GP-PLYP-D3(BJ)": 9.62, "CCSD(T)": 9.77}, {"member": "e⁻ + GeMe3(NHtBu) → GeMe2(NHtBu)⁺ + CH3 + 2 e⁻ (X = Me)", "ωB97M-V": 8.97, "PBE0-D3(BJ)": 8.85, "r²SCAN-D4": 8.73, "B2GP-PLYP-D3(BJ)": 8.86}, {"member": "e⁻ + GeCl3(NHtBu) → GeCl2(NHtBu)⁺ + Cl + 2 e⁻ (X = Cl)", "ωB97M-V": 11.15, "PBE0-D3(BJ)": 11.09, "r²SCAN-D4": 11.11, "B2GP-PLYP-D3(BJ)": 11.05}], "agreement": {"margin": 0.05, "all methods": {"on_each_member's_sign": {"agree": 3, "disagree": 0}, "on_each_pair's_order": {"agree": 3, "disagree": 0}}, "PBE0-D3(BJ) against ωB97M-V": {"on_each_member's_sign": {"agree": 3, "disagree": 0}, "on_each_pair's_order": {"agree": 3, "disagree": 0}, "mean_difference": -0.0967, "mean_absolute_difference_as_percent_of_the_mean_size": 1.0, "mean_absolute_difference_in_changes_between_members_as_percent_of_their_mean_size": 2.8}, "r²SCAN-D4 against ωB97M-V": {"on_each_member's_sign": {"agree": 3, "disagree": 0}, "on_each_pair's_order": {"agree": 3, "disagree": 0}, "mean_difference": -0.11, "mean_absolute_difference_as_percent_of_the_mean_size": 1.1, "mean_absolute_difference_in_changes_between_members_as_percent_of_their_mean_size": 9.2}, "B2GP-PLYP-D3(BJ) against ωB97M-V": {"on_each_member's_sign": {"agree": 3, "disagree": 0}, "on_each_pair's_order": {"agree": 3, "disagree": 0}, "mean_difference": -0.113, "mean_absolute_difference_as_percent_of_the_mean_size": 1.1, "mean_absolute_difference_in_changes_between_members_as_percent_of_their_mean_size": 1.4}}}, {"quantity": "the threshold at 0 K of dissociative attachment, with the electron on what remains, in eV", "methods_and_checks": ["A threshold is the least energy that an electron has to bring for the parts at rest, with no barrier or resonance calculated, and a negative one means that the step gives out energy. Single points in PySCF, in a triple-zeta basis with diffuse functions (quadruple zeta for CCSD(T)), on ωB97X-D3(BJ) structures, with a shared spin–orbit shift and, unless the value is vertical, zero-point energy. A member may never have been made. Each ion has the lowest form that any start reached. Other isomers weren't searched for, and may lie lower. Thresholds of attachment aren't checked against measurements."], "members": [{"member": "e⁻ + GeH3(NHtBu) → GeH2(NHtBu)⁻ + H (X = H)", "ωB97M-V": 1.85, "PBE0-D3(BJ)": 1.84, "r²SCAN-D4": 1.83, "B2GP-PLYP-D3(BJ)": 1.92, "CCSD(T)": 1.91}, {"member": "e⁻ + GeMe3(NHtBu) → GeMe2(NHtBu)⁻ + CH3 (X = Me)", "ωB97M-V": 1.97, "PBE0-D3(BJ)": 1.99, "r²SCAN-D4": 1.76, "B2GP-PLYP-D3(BJ)": 1.98}, {"member": "e⁻ + GeCl3(NHtBu) → GeCl2(NHtBu)⁻ + Cl (X = Cl)", "ωB97M-V": 0.72, "PBE0-D3(BJ)": 0.82, "r²SCAN-D4": 0.79, "B2GP-PLYP-D3(BJ)": 0.79}], "agreement": {"margin": 0.05, "all methods": {"on_each_member's_sign": {"agree": 3, "disagree": 0}, "on_each_pair's_order": {"agree": 2, "disagree": 1}}, "PBE0-D3(BJ) against ωB97M-V": {"on_each_member's_sign": {"agree": 3, "disagree": 0}, "on_each_pair's_order": {"agree": 3, "disagree": 0}, "mean_difference": 0.0367, "mean_absolute_difference_as_percent_of_the_mean_size": 2.9, "mean_absolute_difference_in_changes_between_members_as_percent_of_their_mean_size": 8.8}, "r²SCAN-D4 against ωB97M-V": {"on_each_member's_sign": {"agree": 3, "disagree": 0}, "on_each_pair's_order": {"agree": 2, "disagree": 1}, "mean_difference": -0.0533, "mean_absolute_difference_as_percent_of_the_mean_size": 6.6, "mean_absolute_difference_in_changes_between_members_as_percent_of_their_mean_size": 22.4}, "B2GP-PLYP-D3(BJ) against ωB97M-V": {"on_each_member's_sign": {"agree": 3, "disagree": 0}, "on_each_pair's_order": {"agree": 3, "disagree": 0}, "mean_difference": 0.05, "mean_absolute_difference_as_percent_of_the_mean_size": 3.3, "mean_absolute_difference_in_changes_between_members_as_percent_of_their_mean_size": 4.8}}}]}